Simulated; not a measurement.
{"material": "Cu₃Sn with Zn on 9 of 30 Cu sites", "family": "alloyed compounds of solder joints and wire bonds", "design": {"compound": "Cu3Sn", "pad_additive": "Zn", "pad_percent": 30, "solder_additive": "none", "solder_percent": 50}, "formula": "Cu21Zn9Sn10", "started_from": "a measured structure of the plain compound (Müller and Lidin, Acta Crystallographica B, 2014; Crystallography Open Database 2310774)", "space_group_of_that_start": "Cmcm", "method": "r²SCAN, at 0 K, with the cell and atoms relaxed and without spin–orbit coupling", "check_against_measurements": {"summary": "For plain compounds the change of volume passed its check against diffraction, where differences between two missed by 1.6 percentage points (root mean square, 106 crystals), or 2.1 for those of Fe and Co (19). So did an additive's effect on it in alloys without Fe or Co, missing by 0.8 in 10 series. The heat was compared with calorimetry on 52 crystals, and on 11 additions, whose effects it missed by 3.7 kJ for each mole of atoms, against a bar of 2.5, and the energy above rivals is unchecked.", "properties": {"change of volume": {"bar": "missed, with an error in an additive's effect of 1.01 percentage points in alloys with Fe or Co, the only ones that missed, against a bar of 1 and 1.7 for predicting no change", "least_change_taken_as_resolved": "2.2 percentage points"}, "heat of reaction": {"bar": "missed, with an error in a change of 11 kJ for each mole of atoms, against a bar of 8 and 27 for predicting no change", "least_change_taken_as_resolved": "11.1 kJ/mol of atoms"}}}, "warnings": "The compound is in the lowest of the ordered structures that were tried, which isn't always the one that is known, and it may form only when hot or under pressure. Most measured compounds of Cu, Ni, Fe and Co give out more heat than is calculated, so a positive heat needn't mean that one doesn't form. The rivals are the elements and a list of binary compounds, calculated in the same way, with no solid solutions or ternary compounds. Phonons aren't tested.", "volume_change_on_forming_from_the_solid_elements_percent": -5.65, "heat_of_formation_kJ_per_mole_of_atoms": 3.18, "energy_above_its_rivals_kJ_per_mole_of_atoms": 10.38, "rivals_lowest_mixture_by_shares_of_the_atoms": {"Cu": 0.05, "CuSn": 0.5, "CuZn": 0.45}, "largest_move_of_an_atom_on_relaxing_angstrom": 0.84, "largest_strain_of_the_cells_shape_percent": 8.2, "passes_the_test_of_stability": false, "test_of_stability": "On relaxing, no atom moves by over 0.6 Å and the cell's shape strains by at most 12%. The crystal also lies at most 5 kJ for each mole of atoms above its rivals, or, if the compound without additives already lies above its own rivals, at most 5 kJ more than that.", "volume_cubic_angstrom_per_atom": 15.231, "density_g_per_cm3": 8.477, "structure_before_relaxing": {"cell_angstrom": [[5.6082, 0.0, 0.0], [0.0, 4.4022, 0.0], [-2.8041, 0.0, 24.2766]], "symbols": ["Cu", "Cu", "Zn", "Zn", "Cu", "Zn", "Cu", "Cu", "Zn", "Zn", "Cu", "Cu", "Zn", "Zn", "Cu", "Cu", "Cu", "Cu", "Zn", "Cu", "Cu", "Cu", "Cu", "Cu", "Zn", "Cu", "Cu", "Cu", "Cu", "Cu", "Sn", "Sn", "Sn", "Sn", "Sn", "Sn", "Sn", "Sn", "Sn", "Sn"], "fractional_positions": [[0.9691, 0.5, 0.9382], [0.0309, 0.0, 0.0618], [0.8696, 0.5, 0.7392], [0.1304, 0.0, 0.2608], [0.7692, 0.5, 0.5384], [0.2308, 0.0, 0.4616], [0.6692, 0.5, 0.3384], [0.3308, 0.0, 0.6616], [0.5686, 0.5, 0.1372], [0.4314, 0.0, 0.8628], [0.7775, 0.5, 0.032], [0.2225, 0.0, 0.968], [0.7455, 0.0, 0.968], [0.2545, 0.5, 0.032], [0.1693, 0.5, 0.8318], [0.8307, 0.0, 0.1682], [0.3375, 0.0, 0.1682], [0.6625, 0.5, 0.8318], [0.0683, 0.5, 0.6314], [0.9317, 0.0, 0.3686], [0.4369, 0.0, 0.3686], [0.5631, 0.5, 0.6314], [0.968, 0.5, 0.432], [0.032, 0.0, 0.568], [0.536, 0.0, 0.568], [0.464, 0.5, 0.432], [0.8673, 0.5, 0.2324], [0.1327, 0.0, 0.7676], [0.6349, 0.0, 0.7676], [0.3651, 0.5, 0.2324], [0.4662, 0.5, 0.9324], [0.5338, 0.0, 0.0676], [0.3662, 0.5, 0.7324], [0.6338, 0.0, 0.2676], [0.2661, 0.5, 0.5322], [0.7339, 0.0, 0.4678], [0.1663, 0.5, 0.3326], [0.8337, 0.0, 0.6674], [0.0668, 0.5, 0.1336], [0.9332, 0.0, 0.8664]]}, "structure_after_relaxing": {"cell_angstrom": [[5.4523, 0.0, 0.011], [0.0, 4.2309, 0.0], [-2.6851, 0.0, 26.4047]], "symbols": ["Cu", "Cu", "Zn", "Zn", "Cu", "Zn", "Cu", "Cu", "Zn", "Zn", "Cu", "Cu", "Zn", "Zn", "Cu", "Cu", "Cu", "Cu", "Zn", "Cu", "Cu", "Cu", "Cu", "Cu", "Zn", "Cu", "Cu", "Cu", "Cu", "Cu", "Sn", "Sn", "Sn", "Sn", "Sn", "Sn", "Sn", "Sn", "Sn", "Sn"], "fractional_positions": [[0.97816, 0.5, 0.9479], [0.03843, 0.0, 0.06506], [0.93246, 0.5, 0.7695], [0.12526, 0.0, 0.25255], [0.74904, 0.5, 0.5365], [0.21501, 0.0, 0.44235], [0.66407, 0.5, 0.33932], [0.30142, 0.0, 0.64746], [0.57539, 0.5, 0.15819], [0.3875, 0.0, 0.83241], [0.77673, 0.5, 0.03809], [0.24117, 0.0, 0.97781], [0.77136, 0.0, 0.97978], [0.24251, 0.5, 0.03295], [0.18248, 0.5, 0.85493], [0.82774, 0.0, 0.17338], [0.33795, 0.0, 0.17181], [0.65048, 0.5, 0.84061], [0.05675, 0.5, 0.61775], [0.9153, 0.0, 0.36449], [0.44406, 0.0, 0.36576], [0.5557, 0.5, 0.6254], [0.94997, 0.5, 0.42242], [0.022, 0.0, 0.55884], [0.53326, 0.0, 0.56812], [0.46493, 0.5, 0.42577], [0.87482, 0.5, 0.2366], [0.14327, 0.0, 0.74581], [0.67603, 0.0, 0.76639], [0.36069, 0.5, 0.23787], [0.47746, 0.5, 0.9382], [0.5439, 0.0, 0.07756], [0.40296, 0.5, 0.72478], [0.63437, 0.0, 0.27124], [0.24717, 0.5, 0.51877], [0.73014, 0.0, 0.46398], [0.1637, 0.5, 0.33224], [0.81746, 0.0, 0.6667], [0.06332, 0.5, 0.13649], [0.92556, 0.0, 0.8742]]}, "additives_sites": "One ordered arrangement, the lowest that the learned potential PET-MAD found on relaxing candidates. It also gave the starting volume.", "unused_percentage": "Where the design's additive is \"none\", nothing is added, and the percentage beside it has no effect.", "run_times": ["search of arrangements with the learned potential PET-MAD (40 atoms): 566 s on 16 vCPUs (Intel Xeon).", "r²SCAN relaxation of the cell (40 atoms): 3,097 s on 16 vCPUs (AMD EPYC).", "r²SCAN relaxation of the cell, 2 runs (40 atoms): 2,559 to 4,874 s each on 60 vCPUs (AMD EPYC).", "r²SCAN bands in the DFT code (40 atoms): 181 s on 60 vCPUs (AMD EPYC)."]}